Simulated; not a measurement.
{"formula": "Y2Co3Si5", "space_group": "Ibam", "property": "magnetocrystalline anisotropy and orbital moments", "method": {"name": "r²SCAN with spin–orbit coupling, in the projected form, by second variation, summed by tetrahedra", "program": "dft", "known_error": "On 20 ferromagnetic metals in our tests, given their measured structures and orders, it had the measured easy direction for 16 and the anisotropy constant within a factor of two for 10, but another order can reverse its sign. r²SCAN has no unique form for spins that can tilt. On 60 random magnets with small cells, in the DFT code but with smearing, older PAW data and coarser k-meshes, the spin–orbit part in its multicollinear form, which we trust less, differed from the projected form's by a median of 21%, and had the other sign for 6. In the projected form, second variation came within 10% of self-consistent runs for 56 of the 58 of those that had both."}, "notes": ["The anisotropy is for 0 K, and includes the dipolar energy. We haven't tested the orbital moments against measurements.", "An element's sites are numbered as they come in the structure.", "The remaining notes are on the crystal's structure and ground state.", "r²SCAN can give a metal moments that are too large, or that the real one lacks, and can choose the wrong order."], "caution": "Some of these results are doubtful; see the notes after them.", "values": {"anisotropy_constant_MJ_per_m3": 0.0056, "anisotropy_energy_meV_per_magnetic_atom": 0.0051, "easy_axis": "b", "hard_axis": "a", "direction_is_clear_of_the_k_point_error": false, "spin_magnetisation_T": 0.05, "orbital_moments_μB": {"spins along b": {"Co1": 0.018}, "spins along c": {"Co1": 0.021}}}, "structure": {"cell": {"a": 9.453, "b": 11.221, "c": 5.534}, "sites": [["Y", "8j", 0.2344, 0.3666, 0], ["Co", "4a", 0, 0, 0.25], ["Co", "8j", 0.1089, 0.6376, 0], ["Si", "4b", 0.5, 0, 0.25], ["Si", "8g", 0, 0.2284, 0.25], ["Si", "8j", 0.1564, 0.1009, 0]], "relaxed_in": "r²SCAN", "starting_structure": "a calculated one from the Materials Project"}, "ground_state": {"method": "r²SCAN", "program": "dft", "energy_above_hull_meV_per_atom": 0, "magnetic_order": "ferromagnetic"}, "notes_on_the_results": {"notes": ["Spin–orbit coupling is added to the collinear state by second variation. In r²SCAN the spin moments within atomic spheres are Co1 0.66, Co2 0.04 μB.", "The easiest direction comes out as b. Spins along c cost 0.0051 meV per magnetic atom more, and along a, the hardest, 0.0211. The barrier between the first two is K = 0.0056 MJ/m³, to within about 0.0056 from the k-points and how they are summed. K is too near its error, so which direction is easier isn't settled.", "In meV per magnetic atom, the energy along c less that along b is made of +0.0030 from spin–orbit coupling in second variation with smearing, +0.0049 from removing the smearing and −0.0029 from the dipolar fields between the atoms (without a sample's shape). Half the change in each element's spin–orbit energy is Y +0.0001, Co +0.0056, Si −0.0024. That splits what two elements cause together equally between them, and would add up to the first part if second order were exact. The shares leave out what removing the smearing adds, so they are at best a rough guide to which element causes the anisotropy.", "Orbital moments are means over a site's atoms, projected on orthogonalised (Löwdin) atomic orbitals, in second variation, and positive where parallel to the atom's spin.", "The anisotropy field 2|K|/M would be 0.276 T and the hardness 1.64, but no field, magnetic hardness or energy product is given as a value, since K's sign isn't settled.", "The dipolar part is summed over the spin density of the run without spin–orbit coupling. It leaves out each atom's field on itself, taking an atom to be all the points that lie nearest to it. With touching spheres as the atoms, it would be −0.0026 meV per magnetic atom, in place of −0.0029.", "In its projected form, r²SCAN sees the spin density only along the direction that is being tested, so a tilt of the spins away from that direction has no exchange field.", "The finest k-mesh has 1,152 points. The directions' energies are summed on it by tetrahedra, which have no smearing but converge more slowly with the k-mesh. The density, the spin and orbital moments and the elements' shares have a Gaussian smearing of 0.1 eV. The PAW data and the cutoff, of 561 eV, are the defaults of the DFT code."]}, "run_times": {"this_property": ["r²SCAN single point (20 atoms, 144 k-points, spin-polarised): 73 s on 8 vCPUs (Intel Xeon).", "NumPy and SciPy, dipolar sum over the spin density: 24 s on 8 vCPUs (Intel Xeon).", "r²SCAN single point with force-theorem magnetic anisotropy, continued from the converged state (20 atoms, 144 k-points, 1,152-point k-mesh for the non-self-consistent bands, spin-polarised): 11 min on 8 vCPUs (Intel Xeon).", "Together these used 1.7 vCPU-hours."]}}